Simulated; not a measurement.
{"molecule": "Cu(NH3)", "what": "How amminecopper ionises, takes up an electron and breaks into ions, in the gas", "formula": "H3CuN", "ligands": {"NH3": "ammine"}, "about": "Each species is calculated as one molecule in vacuum, in its lowest form found. Molecules are chosen to fill series, and some have never been made.", "series": ["The ions of M(NH3), in the gas", "The ions of CuL (L neutral), in the gas", "Ions by the loss of NH3 from M(NH3), in the gas", "Ions by the loss of L from CuL (L neutral), in the gas"], "method": {"program": "PySCF 2.15.1, with density fitting. Our own code converges most of its orbitals, by direct minimisation, moves the atoms, and does some of its sums in a faster order.", "structures": "Relaxed in ωB97X-D3(BJ) and def2-TZVP (def2-SVP on C and H past 12 atoms), with core potentials beyond Kr, and with diffuse s and p functions for an anion. Differences of its forces gave the harmonic vibrations. Hirshfeld's charges and spins rest on spherical, spin-restricted Hartree–Fock atoms in their ground configurations, with fractional fillings.", "search": "A neutral's shapes, conformers and spins were searched with the learned potential OrbMol-v2, and then with DFT. Each ion was relaxed in its likely spins, first in def2-SVP, from the neutral's structure, from forms that the potential proposed and, with up to 8 atoms, from stretched and bent ones. It's the lowest form that any start reached, even if its bonds changed. Other isomers weren't searched for, and may lie lower. A second search for Cu(NH3)⁻ started with a neutral ligand pulled off.", "energies": "Differences of single points on those structures, with all electrons and scalar relativity (X2C), in x2c-TZVPPall with diffuse s, p and d functions (on H, x2c-TZVPall with a diffuse s). Each electronic state is the lowest found in ωB97X-D3(BJ), and the other methods start from it. Open shells are unrestricted, and so is a singlet where that was found to lower it. The main method is ωB97M-V, whose VV10 term is added after convergence, and B2GP-PLYP is a double hybrid. Each species has the spin that is lowest in ωB97M-V, unless all three other functionals put another lower. PBE0, and r²SCAN more so, tend to spread a hole or an extra electron too widely, which makes such ions too stable. An anion counts only if it holds its electron, in ωB97M-V and at its own structure, since the energy of one that doesn't depends on the basis.", "CCSD(T)": "On BHandHLYP's determinant of the same state, in x2c-QZVPPall with diffuse s to f functions (on H, x2c-TZVPPall with diffuse s and p). The empty orbitals are cut to the natural ones with fillings over about 10⁻⁴, and MP2 adds the rest. The valence is correlated, with the outer core of groups 1 to 12 and the filled d shell of groups 13 and 14. It isn't extrapolated to a complete basis.", "shared_terms": "Every method's value includes the same spin–orbit shift, from two-component X2C with Boettger's screening, in a split-valence basis, with 30% exact and 70% non-collinear Slater exchange, whose spin part is scaled where a transition metal's spin would otherwise change. In tests that scaling itself lowered a state by up to 0.14 eV (2% of an ionisation energy), and which states had it isn't recorded. The shift can also miss much of a degenerate level's lowering, which matters most in small radicals of heavy metals. Adiabatic values and thresholds are for 0 K, with the same unscaled zero-point energies. Vertical ones have none. An affinity is positive where the anion lies below the neutral.", "neutrals_whose_search_was_refined_in_PBE0-D3(BJ)_in_dft": ["NH3"]}, "checks_against_measurements": ["On 24 measured vertical ionisation energies of transition metals' compounds (d⁰ and d¹⁰ halides and oxides, metallocenes and two carbonyls), ωB97M-V is off by a mean of 0.22 eV (2.3%), which passes the limit of 5% that was set beforehand, as do its trends. It had no case like this one, so this counts as unchecked.", "On 23 measured adiabatic ionisation energies of transition metals' compounds (small oxides, carbonyls, Cp compounds and three monofluorides), ωB97M-V is off by a mean of 0.22 eV (2.9%), which passes the limit of 5% that was set beforehand, as do its trends. It had no case like this one, so this counts as unchecked.", "On 36 measured adiabatic electron affinities of transition metals' compounds (mostly oxides and carbonyls, with only two halides), ωB97M-V is off by a mean of 0.20 eV (9.8%), which passes the limit of 12% that was set beforehand, as do its trends. It had no case like this one, so this counts as unchecked.", "On 14 measured vertical detachment energies (two thirds of them of metal halides' closed-shell anions), ωB97M-V is off by a mean of 0.13 eV (2.7%), but that is too few to judge. It gave no value for 1 more. Its mean signed error is -2.0%, and its largest is 0.22 eV. Its differences between related molecules are 17% off, and 5 of the 5 that are clearly not zero have the right sign. The other methods' mean errors are PBE0-D3(BJ) 11.1% on 14, r²SCAN-D4 15.0% on 14, B2GP-PLYP-D3(BJ) 5.4% on 14, CCSD(T) 1.2% on 14.", "On 16 measured thresholds of dissociative ionisation (of halomethanes, three hydrides and three carbonyls), ωB97M-V is off by a mean of 0.25 eV (2.1%), which passes the limit of 3% that was set beforehand, as do its trends. It had no case like this one, so this counts as unchecked.", "Vertical affinities and the other thresholds have no check of their own."], "check_of_the_search": "120 of these molecules, of up to 25 atoms, were drawn at random and calculated again from other starts, with twice the search. Of 63 main-group ones, 59 kept their ionisation energies and adiabatic affinity within 0.05 eV (about 0.5% of an ionisation energy), and in 1 a value changed by over 0.2 eV or only one search found the ion. Of 57 with a transition metal, 54 kept their ionisation energies and adiabatic affinity within 0.05 eV (about 0.5% of an ionisation energy), and in none a value changed by over 0.2 eV or only one search found the ion.", "check_in_a_second_code": "Psi4 1.11 repeated ωB97M-V's single points for 56 small molecules drawn at random, from its own first guess and with no search for the electronic state. Of 99 adiabatic ionisation energies and affinities, 88 agree within 0.02 eV (about 0.2% of an ionisation energy, or 1% of an affinity), and 9 differ by over 0.1 eV. In 8 of those Psi4's total energies are the higher, as they would be if it stopped in a higher state. The median difference is 0.3 meV. ", "ionisation": {"vertical_ionisation_energy": {"eV": {"ωB97M-V": 5.76, "PBE0-D3(BJ)": 5.95, "r²SCAN-D4": 6.21, "B2GP-PLYP-D3(BJ)": 5.85, "CCSD(T)": 5.82}, "agreement": "They agree on its sign, and span 0.45 eV (8% of ωB97M-V's).", "of_which_eV": {"spin–orbit": 0.0}}, "adiabatic_ionisation_energy": {"eV": {"ωB97M-V": 5.68, "PBE0-D3(BJ)": 5.86, "r²SCAN-D4": 6.08, "B2GP-PLYP-D3(BJ)": 5.76, "CCSD(T)": 5.71}, "agreement": "They agree on its sign, and span 0.40 eV (7% of ωB97M-V's).", "of_which_eV": {"zero-point": 0.04, "spin–orbit": 0.0}}, "the_ion's_relaxation_from_the_neutral's_structure_in_ωB97M-V_eV": -0.12, "the_orbital_that_is_emptied_in_ωB97M-V": {"percent_on": {"Cu 4s": 84, "N 2p": 4, "beyond the free atoms' filled and partly filled shells": 6}, "rms_radius_Å": 1.9, "without_that_electron_it_is_a": "singlet"}}, "attachment": {"vertical_electron_affinity": {"eV": {"ωB97M-V": 0.18, "PBE0-D3(BJ)": 0.31, "r²SCAN-D4": 0.31, "B2GP-PLYP-D3(BJ)": 0.28, "CCSD(T)": 0.47}, "agreement": "They agree on its sign, and span 0.29 eV (161% of ωB97M-V's).", "of_which_eV": {"spin–orbit": 0.0}}, "anion's_vertical_detachment_energy": {"the_ion_is": "loosely held pieces", "eV": {"ωB97M-V": 1.33, "PBE0-D3(BJ)": 1.32, "r²SCAN-D4": 1.46, "B2GP-PLYP-D3(BJ)": 1.29, "CCSD(T)": 1.47}, "agreement": "They agree on its sign, and span 0.18 eV (14% of ωB97M-V's).", "of_which_eV": {"spin–orbit": 0.0}}, "the_extra_electron's_orbital_in_the_relaxed_anion_in_ωB97M-V": {"percent_on": {"Cu 4s": 98}, "rms_radius_Å": 2.2, "without_that_electron_it_is_a": "doublet"}, "notes": ["Cu(NH3)⁻ has 1 stretched or broken Cu–N bond (3.67 Å). Without the long bond, its pieces are Cu (Hirshfeld charge -0.87) and NH3 (Hirshfeld charge -0.13).", "A spectrum is unlikely to show the adiabatic value, since that form is so unlike the neutral, and a barrier may lie between them.", "In the search's def2-SVP, the lowest form with the neutral's bonds is a singlet 0.6 eV higher, which may not be a minimum."]}, "breaking": {"a_threshold_is": "The least energy that an electron has to bring, for two parts at rest in their lowest forms. An ion can appear later than that, since no barrier or rate of breaking is calculated, and attachment happens only at the molecule's resonances, which aren't calculated either. A negative threshold means that the step gives out energy. To break a bond into neutrals or an ion pair, an electron usually has to excite the molecule first, which can take several eV more than the energy given. Only the breaks that are listed were calculated, and another, such as one within a ligand or the loss of H2 or HX, may need less.", "breaks": [{"parts": [{"species": "Cu", "name": "copper atom", "spins": {"Cu": "doublet", "Cu⁺": "singlet", "Cu⁻": "singlet"}, "in_ωB97M-V_eV": {"adiabatic ionisation energy": 7.7, "adiabatic electron affinity": 1.09}}, {"species": "NH3", "name": "ammonia", "spins": {"NH3": "singlet", "NH3⁺": "doublet"}, "in_ωB97M-V_eV": {"adiabatic ionisation energy": 10.12}, "notes": ["No form of NH3⁻ was found that holds its electron and lies less than 1 eV above NH3, in ωB97X-D3(BJ) and without zero-point energy."]}], "thresholds": [{"bond dissociation energy at 0 K": "Cu(NH3) → Cu + NH3", "eV": {"ωB97M-V": 0.52, "PBE0-D3(BJ)": 0.52, "r²SCAN-D4": 0.72, "B2GP-PLYP-D3(BJ)": 0.52, "CCSD(T)": 0.58}, "agreement": "They agree on its sign, and span 0.20 eV (38% of ωB97M-V's).", "of_which_eV": {"zero-point": -0.07, "spin–orbit": 0.0}}, {"dissociative ionisation": "e⁻ + Cu(NH3) → Cu⁺ + NH3 + 2 e⁻", "eV": {"ωB97M-V": 8.21, "PBE0-D3(BJ)": 8.51, "r²SCAN-D4": 8.99, "B2GP-PLYP-D3(BJ)": 8.35, "CCSD(T)": 8.32}, "agreement": "They agree on its sign, and span 0.78 eV (10% of ωB97M-V's).", "of_which_eV": {"zero-point": -0.07, "spin–orbit": 0.0}}, {"dissociative ionisation": "e⁻ + Cu(NH3) → Cu + NH3⁺ + 2 e⁻", "eV": {"ωB97M-V": 10.64, "PBE0-D3(BJ)": 10.53, "r²SCAN-D4": 10.65, "B2GP-PLYP-D3(BJ)": 10.57, "CCSD(T)": 10.72}, "agreement": "They agree on its sign, and span 0.19 eV (2% of ωB97M-V's).", "of_which_eV": {"zero-point": -0.12, "spin–orbit": 0.0}}, {"dissociative attachment": "e⁻ + Cu(NH3) → Cu⁻ + NH3", "eV": {"r²SCAN-D4": -0.52, "B2GP-PLYP-D3(BJ)": -0.55, "CCSD(T)": -0.66}, "of_which_eV": {"zero-point": -0.07, "spin–orbit": 0.0}}, {"ion pair": "e⁻ + Cu(NH3) → Cu⁻ + NH3⁺ + e⁻", "eV": {"ωB97M-V": 9.54, "PBE0-D3(BJ)": 9.44, "r²SCAN-D4": 9.41, "B2GP-PLYP-D3(BJ)": 9.5, "CCSD(T)": 9.48}, "agreement": "They agree on its sign, and span 0.13 eV (1% of ωB97M-V's).", "of_which_eV": {"zero-point": -0.12, "spin–orbit": 0.0}}]}], "notes": ["In ωB97M-V the lowest dissociative ionisation here is e⁻ + Cu(NH3) → Cu⁺ + NH3 + 2 e⁻, at 8.21 eV. It's the lowest in the other methods too."]}, "structures": [{"species": "Cu(NH3)", "spin": "doublet", "⟨S²⟩_in_ωB97M-V": 0.75, "starts_relaxed": {"by the learned potential": 32, "by DFT": 6}, "in_ωB97X-D3(BJ)": {"parts": [{"part": "Cu", "count": 1, "Hirshfeld_charge_e": -0.15, "Hirshfeld_spin": 0.9}, {"part": "NH3", "count": 1, "distances_Å": {"Cu–N": 2.101}, "Hirshfeld_charge_e": 0.15, "Hirshfeld_spin": 0.1}], "zero_point_energy_eV": 1.015, "harmonic_wavenumbers_cm⁻¹": "275 464 464 1144 1660 1660 3484 3609 3609", "atoms_Å": "Cu 0.000 0.000 0.000; N 0.379 0.786 -1.911; H -0.397 1.362 -2.222; H 1.216 1.360 -1.903; H 0.511 0.041 -2.587"}}, {"species": "Cu(NH3)⁺", "spin": "singlet", "spins_relaxed": ["singlet", "triplet"], "starts_relaxed": {"by the learned potential": 14, "by DFT": 4}, "in_ωB97X-D3(BJ)": {"parts": [{"part": "Cu", "count": 1, "Hirshfeld_charge_e": 0.68}, {"part": "NH3", "count": 1, "distances_Å": {"Cu–N": 1.959}, "Hirshfeld_charge_e": 0.32}], "zero_point_energy_eV": 1.058, "harmonic_wavenumbers_cm⁻¹": "444 679 679 1325 1665 1665 3479 3569 3569", "atoms_Å": "Cu 0.000 0.000 0.000; N 0.344 0.734 -1.783; H -0.417 1.329 -2.108; H 1.189 1.302 -1.809; H 0.462 0.004 -2.483"}}, {"species": "Cu(NH3)⁻", "spin": "singlet", "spins_relaxed": ["singlet", "triplet"], "starts_relaxed": {"by the learned potential": 14, "by DFT": 9}, "in_ωB97X-D3(BJ)": {"parts": [{"part": "Cu", "count": 1, "Hirshfeld_charge_e": -0.87}, {"part": "NH3", "count": 1, "distances_Å": {"Cu–N": 3.669}, "Hirshfeld_charge_e": -0.13}], "zero_point_energy_eV": 0.959, "harmonic_wavenumbers_cm⁻¹": "66 144 156 1179 1672 1689 3441 3539 3588", "atoms_Å": "Cu 0.000 0.000 0.000; N 0.461 1.326 -3.390; H -0.298 1.972 -3.186; H 0.293 0.549 -2.748; H 1.293 1.770 -3.011"}}], "run_times": ["search over shapes, conformers and spins, with the learned potential OrbMol-v2 (5 atoms): 16 s on 4 vCPUs (AMD EPYC).", "ωB97X-D3(BJ) relaxations of a neutral species, with its vibrations, and its single points in four functionals and with spin–orbit coupling, and its ions at that structure, its Hartree–Fock orbitals and its dipole in small fields, in PySCF, 3 runs (1 to 5 atoms): 23 to 203 s each on 4 vCPUs (AMD EPYC).", "CCSD(T) in a quadruple-zeta basis, in PySCF, 6 runs (5 atoms): 27 to 139 s each on 8 vCPUs (AMD EPYC, Intel Xeon).", "search over the ions' shapes, conformers and spins, with the learned potential OrbMol-v2, 2 runs (4 to 5 atoms): 15 to 17 s each on 4 vCPUs (AMD EPYC).", "ωB97X-D3(BJ) relaxations of a cation, with its vibrations, and its single points in four functionals and with spin–orbit coupling, in PySCF, 3 runs (1 to 5 atoms): 14 to 64 s each on 4 vCPUs (AMD EPYC).", "ωB97X-D3(BJ) relaxations of an anion, with its vibrations, and its single points in four functionals and with spin–orbit coupling, in PySCF, 2 runs (1 to 5 atoms): 33 to 115 s each on 4 vCPUs (AMD EPYC).", "ωB97X-D3(BJ) relaxations of an anion, with its vibrations, and its single points in four functionals and with spin–orbit coupling, in PySCF (5 atoms): 121 s on 8 vCPUs (Intel Xeon).", "CCSD(T) in a quadruple-zeta basis, in PySCF, 5 runs (1 to 4 atoms): 7 to 32 s each on 4 vCPUs (AMD EPYC).", "ωB97X-D3(BJ) relaxations of an anion, in PySCF (4 atoms): 21 s on 4 vCPUs (AMD EPYC)."]}